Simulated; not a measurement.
{"formula": "Ba3Ca2Si2N6", "space_group": "C2/c", "property": "point defect", "of": {"defect": "P on Si's site"}, "method": {"name": "r²SCAN supercell at one k-point, searched from several starting structures in PBEsol, corrected for its size, and set against HSE06's band edges", "program": "VASP 6.6.1, with our DFT code for the band edges and the permittivity, and pydefect 0.10.1 for the correction"}, "notes": ["Charges from +1 to −1 were calculated, in a supercell of 78 atoms whose images lie 10.1 Å apart. There, at one mean-value k-point, away from Γ, VASP relaxed eleven defect structures with PBEsol, and then, with r²SCAN, the best at each charge that the defect held. A relaxation stops, often at its first step in the second functional, once it is predicted to gain under 4 meV more in the first or 8 meV in the second, and that gain is counted. One that runs out of steps may have up to 50 meV left. The size correction (after Kumagai and Oba) uses a static permittivity of 16.4 to 19.9 by axis.", "The remaining notes are on the crystal's structure and ground state.", "The gap in r²SCAN is typically 20 to 30% too narrow, by our tests."], "caution": "Some of these results are doubtful; see the notes after them.", "values": {"host_band_gap_eV": 2.63, "stable_charges": [1, 0], "further_charges_may_be_stable": true, "transition_levels": [{"charges": "+1/0", "above_valence_band_eV": null, "below_conduction_band_eV": null}], "formation_energy_with_fermi_level_at_valence_band_top_eV": {"+1": -1.64, "0": null, "-1": 3.92}, "formation_energy_with_fermi_level_in_mid_gap_eV": -0.33, "growth_for_these_energies": {"favours_the_defect": "most", "chemical_potentials_from_elements_at_0_K_eV": {"P": -2.61, "Si": -3.09}, "in_equilibrium_with": ["solid Ba₃P₂ from the Materials Project", "solid Ba₅PN₅ (structure by analogy)", "solid Ba₂PN₃ (structure by analogy)", "solid Ca₂PN₃ from the Materials Project"]}}, "structure": {"cell": {"a": 10.06, "b": 6.833, "c": 13.288, "beta": 101.51}, "sites": [["Ba", "4e", 0, 0.0964, 0.25], ["Ba", "8f", 0.0599, 0.2373, 0.9923], ["Ca", "8f", 0.152, 0.4406, 0.7174], ["Si", "8f", 0.221, 0.3511, 0.4205], ["N", "8f", 0.0637, 0.4535, 0.3707], ["N", "8f", 0.1671, 0.1036, 0.6613], ["N", "8f", 0.2126, 0.0908, 0.4461]], "relaxed_in": "r²SCAN", "starting_structure": "a calculated one from the Materials Project"}, "ground_state": {"method": "r²SCAN", "program": "our DFT code", "energy_above_hull_meV_per_atom": 0, "magnetic_order": "none"}, "notes_on_the_results": {"notes": ["Aligned by the mean electrostatic potential, HSE06's valence-band top lies 0.53 eV below r²SCAN's, and its conduction-band bottom 0.14 eV above r²SCAN's, whose gap is 1.97 eV with the supercell's settings. Unless it is said below, a deep level stays put while those edges move, so its depth changes by that edge's shift.", "The level (+1/0) isn't settled: at a charge of 0, the search for a trapped electron found only one that has at most a quarter of its orbital on any one atom, and whose depth this method can't give. It isn't known whether the defect can turn negative.", "At a charge of +1, it has 4 N at 1.63 to 1.72 Å, where Si had 4 N at 1.74 to 1.82 Å.", "At a charge of −1 it or the atoms near it can rearrange, but the best such structure that was found misses being stable by 0.32 eV where it comes nearest: it has 3 N at 1.67 to 1.71 Å, where Si had 4 N at 1.74 to 1.82 Å (of which 1 N is now 3.21 Å away), and lies 0.8 Å off the site.", "These further numbers aren't settled. A state at a charge of 0 isn't counted, since a carrier might trap itself more deeply. If it is counted, then by r²SCAN's own states, at +1, 0 and −1, (+1/0) lies 0.90 eV inside the conduction band. At a charge of 0 the search for a trapped electron found one that is bound by 0.20 eV, but only 15% of it lies on its leading atom. The distortion that traps the electron costs 0.56 eV, so that its light would peak at 1.87 eV.", "These numbers aren't settled, and are only for information. With the Fermi level at the valence-band top, the formation energy came out at 0.96 eV or less at a charge of 0. A bound isn't a run's energy, but that of the next charge with a weakly bound carrier added.", "N₂ is taken as no richer than at 1000 K and 1 bar, and all else is at 0 K. With the Fermi level less than 1.64 eV above the valence-band top its energy is below zero, so it would form until it had pushed the Fermi level back.", "Only the nearest neighbours are listed, so longer bonds may be left out. HSE06 often makes so wide a gap too narrow, by a few tenths of an eV or, in the widest, by over 2 eV, so levels may lie further from one edge or both than is given, and one just inside the true gap may be missed. The edges' error also passes into the formation energies of charged states, and of those with a shallow or localised carrier."], "on_the_method": {"known_error": "Twenty donors' levels were 0.15 eV from measured ones on average, but the seven deeper than 0.1 eV were 0.4 off and the worst 1.4; formation energies were 0.5 eV off for Schottky and Frenkel pairs, nearly all in halides, and a like calculation of neutral oxygen vacancies was 0.8 eV off."}}, "run_times": {"this_property": ["Our DFT code, r²SCAN single point (26 atoms, 24 k-points): 15 s on 4 vCPUs (AMD EPYC).", "Our DFT code, HSE06 single point with band energies (26 atoms, 30 k-points, bands at 2 k-points): 3.7 min on 16 vCPUs (AMD EPYC).", "Our DFT code, r²SCAN single point with band energies (26 atoms, 42 k-points, bands at 4 k-points): 9 s on 16 vCPUs (AMD EPYC).", "Our DFT code, r²SCAN DFPT Γ-point phonons, permittivity and Born charges with their ground state (26 atoms, 36 k-points, further k-points of its own for the field's response): 2.3 min on 16 vCPUs (AMD EPYC).", "pydefect, finite-size charge corrections, 14 runs: 2 to 4 s each on 4 vCPUs (Intel Xeon), summing to 35 s.", "Its runs, timed or not, include those on the perfect crystal, and any on an element, but not those behind its hull of competing phases."]}}